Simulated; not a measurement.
{"formula": "Li3Co2Fe2O8", "space_group": "P-1", "property": "band gap", "method": {"name": "HSE06, without phonons or spin–orbit coupling", "program": "dft", "known_error": "In our tests on 44 magnetic insulators of 3d metals, HSE06 missed the measured gap, mostly an edge of absorption, by 0.7 eV on average, and was usually too wide."}, "notes": ["Those differ slightly, which adds to the error of any difference between the runs, and can by itself fail a check.", "Whether the gap is direct is judged in the zone of the magnetic cell, which is twice as large as the crystal's primitive cell and folds its bands.", "The remaining notes are on the crystal's structure and ground state.", "The crystal's structure is within 0.1 Å of space group C2/m.", "r²SCAN+U can choose the wrong magnetic order, or give one to a crystal that really has none.", "With a U, an order of the d orbitals can distort a crystal far more than it really does."], "caution": "The crystal's structure or ground state is in some doubt; see the notes after the results.", "values": {"band_gap_eV": 2.49, "gap_type": "indirect", "least_direct_gap_eV": 2.6, "sizes_of_the_largest_moments_within_atomic_spheres_μB": {"Fe": 4.03, "Co": 1.04, "O": 0.21}}, "structure": {"cell": {"a": 5.723, "b": 5.747, "c": 5.762, "alpha": 61.35, "beta": 60.69, "gamma": 60.87}, "sites": [["Li", "1a", 0, 0, 0], ["Li", "1b", 0, 0, 0.5], ["Li", "1c", 0, 0.5, 0], ["Co", "1g", 0, 0.5, 0.5], ["Co", "1h", 0.5, 0.5, 0.5], ["Fe", "1e", 0.5, 0.5, 0], ["Fe", "1f", 0.5, 0, 0.5], ["O", "2i", 0.235, 0.2707, 0.271], ["O", "2i", 0.2444, 0.712, 0.2834], ["O", "2i", 0.2493, 0.2771, 0.7156], ["O", "2i", 0.2717, 0.7369, 0.7422]], "relaxed_in": "r²SCAN+U (U = 2.3 eV on Co and 2.5 eV on Fe)", "starting_structure": "a calculated one from the Materials Project"}, "ground_state": {"method": "r²SCAN+U", "program": "dft", "energy_above_hull_meV_per_atom": 65, "band_gap_eV": 1.28, "magnetic_order": "antiferromagnetic"}, "notes_on_the_results": {"notes": ["The remaining notes are on the crystal's structure and ground state.", "The crystal's relaxation began in space group C2/m with 15 atoms in the primitive cell, and didn't keep that symmetry.", "In rougher runs, whose k-points may differ, another magnetic order lies only 2.0 meV per magnetic atom above the one that is given, and has a gap in r²SCAN+U that is about 0.4 eV narrower.", "In r²SCAN+U, the closest state found with a higher spin on some of its Co lies 481 meV per such Co above the ground state. The balance between spin states depends strongly on the U, so the real crystal may be in another.", "Its low-spin Co has almost no moment, but its two spins fill different mixtures of the d orbitals. This method can give that near a spin crossover, and it may not be real.", "Its competing phases had fewer starts in their searches, so one with Co may have a lower state too, which would raise the energy above the hull."]}, "run_times": {"this_property": ["HSE06 single point (30 atoms, 32 k-points, spin-polarised): 4.2 min on 16 vCPUs (Intel Xeon).", "PBEsol+U single point (30 atoms, 12 k-points, spin-polarised): 22 s on 4 vCPUs (Intel Xeon).", "PBEsol+U single point (30 atoms, 12 k-points, spin-polarised): 31 s on 16 vCPUs (Intel Xeon).", "PBEsol+U search for the lowest filling of the orbitals (30 atoms, 12 k-points, spin-polarised, light settings): 19 min on 4 vCPUs (Intel Xeon).", "HSE06 single point (30 atoms, 32 k-points, spin-polarised): 31 min on 16 vCPUs (Intel Xeon).", "Together these used 11 vCPU-hours."]}}